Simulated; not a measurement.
{"formula": "NaTlB2Br8", "space_group": "R-3", "property": "refractive index and optical absorption", "method": {"name": "r²SCAN+rVV10 by independent particles, moved to HSE06's gap, without excitons, local fields, phonons or spin–orbit coupling", "program": "dft", "known_error": "In our tests on 54 crystals with direct gaps over 1.2 eV, it missed the refractive index measured below the gap by 3% on average, while Abbe numbers were about a quarter too high, and absorption near the edge was often only half the measured."}, "notes": ["If p, d or f levels of Tl form a band edge, spin–orbit coupling mixes them, which can brighten a weak or forbidden transition, though not one that parity forbids.", "The onsets share the error of HSE06's gap. In our tests on ten halides of Tl or Pb, HSE06 without spin–orbit coupling missed the measured gap by 0.3 eV on average, either way.", "In our tests on five halides of Tl or Pb, HSE06's gap with the coupling was 0.4 to 1.0 eV narrower than the measured one.", "Coordinates of k are in the reciprocal axes of the conventional cell.", "The remaining notes are on the crystal's structure and ground state.", "Without spin–orbit coupling, the gap in r²SCAN+rVV10 of a halide of Tl or Pb is typically about 10% too narrow.", "With spin–orbit coupling a gap in r²SCAN+rVV10 is usually too narrow, so it needn't be nearer the real one than the gap without."], "caution": "Some of these results are doubtful; see the notes after them.", "structure": {"cell": {"a": 6.389, "c": 27.792}, "sites": [["Na", "3a", 0, 0, 0], ["Tl", "3b", 0, 0, 0.5], ["B", "6c", 0, 0, 0.2452], ["Br", "6c", 0, 0, 0.173], ["Br", "18f", 0.0193, 0.3829, 0.9359]], "relaxed_in": "r²SCAN+rVV10", "starting_structure": "a calculated one from the Alexandria database"}, "values": {"refractive_index_at_long_wavelengths": 1.91, "electronic_permittivity": 3.66, "refractive_index_at_589_nm": 1.96, "refractive_index_at_589_nm_by_polarisation": {"across c": 1.96, "along c": 1.95}, "birefringence_at_long_wavelengths": 0.013, "birefringence_at_589_nm": 0.016, "abbe_number": 31, "onset_of_direct_absorption_at_1_per_μm_eV": 5.59, "onset_above_band_gap_eV": 0.06, "onset_of_direct_absorption_at_10_per_μm_eV": 5.68, "direct_absorption_at_589_nm_per_μm": 0, "efficiency_of_an_ideal_solar_cell_0.5_μm_thick_by_direct_absorption_percent": 0.0}, "ground_state": {"method": "r²SCAN+rVV10", "program": "dft", "energy_above_hull_meV_per_atom": 5, "magnetic_order": "none"}, "notes_on_the_results": {"notes": ["Every transition is moved up by 0.69 eV, which makes the least direct gap 5.58 eV, as in HSE06. The band gap in HSE06 is 5.53 eV, and without phonons nothing is absorbed between the two.", "The transition across r²SCAN+rVV10's least direct gap, at a point near k = (0, 0, 0.62), is weak: its Kane energy 2|p|²/m is 0.95 eV, as a mean over polarisations (1.4 across c and 0.00 along c). That is summed over the 2 transitions within about 0.03 eV of the lowest. The first transition at that point whose mean Kane energy is 1 eV or more lies 0.17 eV higher. But absorption is strong just above that gap, so the transition across the least direct gap doesn't describe the edge.", "The polarisations' onsets lie close together: their spread, from where one reaches 1 per μm to where all do, is 0.02 eV.", "Up to 13 eV, the mean ε₂, smoothed by 0.1 eV, has peaks of 5.8 at 7.1 eV, 5.1 at 7.9 eV and 5.6 at 11.0 eV.", "Spin–orbit coupling, which is left out, narrows the least direct gap by 0.64 eV, and may move the onsets by as much."]}, "run_times": {"this_property": ["HSE06 single point with band energies (12 atoms, 25 k-points, bands at 7 k-points): 22 s on 16 vCPUs (Intel Xeon).", "r²SCAN+rVV10 single point with independent-particle optics (12 atoms, 49 k-points, 101 bands, k·p interpolation between the k-points): 44 s on 4 vCPUs (Intel Xeon).", "r²SCAN+rVV10 single point with independent-particle optics (12 atoms, 49 k-points, 1 k-point for the optics, 33 empty bands): 33 s on 4 vCPUs (Intel Xeon).", "Together these used 11 vCPU-minutes."]}}